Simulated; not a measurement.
{"material": "amorphous C₃₁N₂₈Si₂₄H₁₇ at 2.138 g/cm³", "nominal_atomic_percent": {"C": 31.0, "H": 17.0, "N": 28.0, "Si": 24.0}, "how_its_cells_were_made": "Learned potentials (NEPs) cooled 6 melts of about 113 atoms (starting temperature 3700 to 4000 K) at 8.5 to 35 K/ps, at the stated density. Of several coolings of each, the amorphous one of lowest energy was annealed by the learned potential PET-MAD. The amorphous ones were 6 from NEP89. VASP, in r²SCAN+rVV10 without spin, then relaxed each glass's atoms at 0 K. Springs hindered gas molecules from forming while it was hot. The density is an input. So fast a quench leaves far more dangling bonds than a real film has, and the composition may really crystallise or unmix.", "cell": "Number 3 of 6. One cell's values scatter about the glass's.", "atoms_in_the_cell": {"C": 36, "H": 19, "N": 33, "Si": 28}, "structure": {"method": "A learned potential's quench, last relaxed in r²SCAN+rVV10 by our DFT code.", "cubic_cell_side_angstrom": 10.971, "positions_angstrom": {"C": [[10.53, 10.15, 3.84], [0.62, 5.78, 6.12], [4.61, 6.09, 8.04], [9.9, 4.14, 9.33], [2.58, 7.18, 9.13], [0.6, 10.9, 4.33], [6.38, 5.0, 2.06], [1.1, 3.57, 3.68], [10.17, 4.2, 0.7], [3.06, 3.05, 6.79], [6.78, 4.8, 5.15], [7.05, 2.09, 8.58], [3.97, 0.36, 8.18], [3.94, 6.67, 9.03], [6.11, 5.12, 6.22], [0.66, 1.26, 3.88], [10.46, 3.51, 10.43], [9.95, 5.53, 1.05], [1.09, 2.34, 4.57], [5.36, 5.54, 7.18], [7.34, 10.16, 3.15], [6.49, 1.26, 9.49], [8.73, 5.71, 1.78], [7.6, 4.96, 1.41], [10.72, 6.83, 0.91], [4.73, 9.18, 10.87], [4.06, 10.74, 6.93], [8.47, 10.24, 2.34], [5.25, 3.51, 0.24], [5.13, 4.39, 1.48], [6.34, 0.25, 2.78], [10.31, 7.75, 10.96], [3.17, 0.57, 9.38], [2.42, 3.42, 2.88], [9.86, 10.21, 2.59], [3.66, 1.05, 10.58]], "H": [[2.3, 7.41, 10.16], [4.33, 3.65, 10.63], [4.54, 6.9, 9.91], [8.5, 2.49, 2.97], [2.93, 4.09, 6.46], [3.93, 2.65, 6.27], [3.28, 3.08, 7.86], [4.5, 5.25, 1.18], [2.12, 0.29, 9.33], [7.7, 4.38, 0.5], [6.03, 3.94, 10.56], [9.42, 5.1, 9.59], [9.63, 7.41, 10.18], [9.68, 3.51, 1.39], [7.01, 3.17, 8.77], [0.18, 1.43, 2.91], [0.34, 3.38, 2.9], [10.25, 8.41, 8.02], [4.93, 0.82, 8.37]], "N": [[2.57, 2.6, 1.9], [1.17, 0.48, 6.96], [9.55, 9.11, 8.23], [10.61, 9.12, 10.87], [3.93, 8.82, 0.74], [10.18, 7.52, 3.61], [10.46, 0.55, 9.36], [8.6, 8.93, 5.56], [6.66, 1.1, 5.75], [9.55, 5.07, 4.31], [8.69, 3.28, 6.52], [3.19, 10.05, 6.01], [4.38, 5.55, 3.8], [8.11, 10.21, 10.31], [4.96, 2.34, 3.61], [7.26, 7.19, 3.86], [5.69, 9.24, 5.29], [6.43, 0.73, 1.31], [0.88, 0.61, 0.7], [9.18, 0.53, 6.92], [0.19, 2.6, 7.45], [3.15, 7.32, 5.64], [6.96, 10.07, 7.62], [3.23, 0.06, 2.29], [5.48, 9.43, 9.96], [9.22, 1.43, 0.76], [1.74, 7.49, 8.21], [8.01, 2.63, 3.85], [10.88, 5.29, 7.05], [1.38, 8.94, 2.0], [3.67, 8.37, 3.47], [1.54, 6.35, 3.39], [0.64, 8.67, 5.92]], "Si": [[4.21, 3.92, 3.06], [3.13, 6.74, 3.99], [5.47, 1.65, 0.05], [7.91, 1.74, 6.91], [4.01, 8.77, 5.14], [0.42, 5.22, 4.32], [8.85, 6.47, 3.43], [10.21, 8.69, 4.87], [1.44, 10.22, 5.86], [8.41, 3.92, 4.95], [8.09, 0.25, 0.79], [10.05, 3.85, 7.52], [10.67, 0.97, 7.72], [0.57, 7.44, 2.45], [3.07, 9.26, 2.14], [10.55, 1.58, 10.76], [6.13, 5.83, 3.7], [1.49, 2.15, 6.42], [5.86, 10.61, 6.4], [4.58, 0.8, 2.96], [0.25, 10.05, 1.25], [9.7, 10.0, 9.68], [6.74, 10.39, 9.31], [6.61, 1.7, 4.11], [8.59, 9.86, 7.04], [2.46, 1.13, 1.05], [1.65, 7.34, 6.53], [7.19, 8.82, 4.48]]}}, "density": {"method": "It's an input.", "g_per_cm3": 2.14}, "pressure": {"method": "The static pressure at that density, in r²SCAN+rVV10 by our DFT code.", "known_error": "It was within 1.5 GPa of VASP's in 19 films. It depends on the quench, and isn't a prediction of a deposited film's stress.", "gpa": -2.4}, "thermal_conductivity": {"method": "Calculated by the harmonic theory of Allen and Feldman, in r²SCAN+rVV10 without spin, by our plane-wave PAW DFT code. That relaxed the cell's atoms again at its volume, to 0.003 eV/Å, and found its force constants by perturbation theory, at 500 eV and the k-point (¼, ¼, ¼). They were interpolated to 4×4×4 wavevectors. The long-ranged forces of the Born charges are left out in this cell, where the filled and empty levels at that k-point, which may be a defect's, lie within 0.5 eV, and the levels there are smeared by 0.05 eV. A mode's diffusivity sums its couplings to the others by the heat flux, and we gave that sum's delta function a Gaussian's standard deviation of 1.8 meV, which is four spacings of the lower half of the modes. The modes have Bose–Einstein statistics, and the structure is frozen at every temperature. Anharmonicity, the long free paths of sound waves, any electrons' heat and a film's interfaces are left out.", "known_error": "It failed its check, and can read far too low. For 17 films of silicon nitride, silicon and carbon at room temperature, it gave a median 0.7 of the measured value, and 0.4 to 1.0 for eight in ten. It told them apart no better than one constant does. Hydrogenated silicon came out at a third of the measured value, and a bulk diamond-like carbon at under a tenth. Three carbon films read 0.8 to 1.5 at room temperature, and 0.4 to 0.9 at 100 K.", "cautions": ["Some of these results are doubtful; see the notes after them."], "at_300_k_w_per_m_k": 0.92, "along_x_y_and_z_at_300_k_w_per_m_k": [0.987, 0.875, 0.897], "by_temperature_w_per_m_k": {"100 K": 0.367, "150 K": 0.574, "200 K": 0.729, "250 K": 0.84, "300 K": 0.92, "400 K": 1.02, "500 K": 1.08, "600 K": 1.11}, "notes_on_the_results": {"cautions": ["In this cell, halving or doubling the Gaussian changes the value at 100 K by 11%."]}}, "run_times": ["r²SCAN+rVV10 relaxation, perturbation theory and Allen–Feldman sums in our DFT code (116 atoms): 570 s on 16 vCPUs (AMD EPYC)."]}